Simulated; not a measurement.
{"formula": "Y2Zn3Ga", "space_group": "Pmm2", "property": "electric field gradients and quadrupole couplings", "method": {"name": "r²SCAN", "program": "dft", "known_error": "In our tests on 74 crystals, 83 quadrupole couplings of various elements lay typically 10% from the measured ones, and within 25% four times in five, though small ones can be far off."}, "notes": ["The gradients are for atoms at rest. Vzz is the tensor's principal value of largest size. A coupling is the size of eQVzz/h, for the isotope's tabulated quadrupole moment Q (Stone, IAEA, INDC(NDS)-0833, 2021). A site's number counts its element's sites in the structure's order."], "caution": "Some of these results are doubtful; see the notes after them.", "structure": {"cell": {"a": 3.613, "b": 4.379, "c": 7.594}, "sites": [["Y", "1a", 0, 0, 0], ["Y", "1b", 0, 0.5, 0.4995], ["Zn", "1c", 0.5, 0, 0.3318], ["Zn", "1c", 0.5, 0, 0.6632], ["Zn", "1d", 0.5, 0.5, 0.1697], ["Ga", "1d", 0.5, 0.5, 0.8344]], "relaxed_in": "r²SCAN", "starting_structure": "a calculated one from the Alexandria database"}, "values": {"sites": {"Y1": {"Vzz_1e21_V_per_m2": -2.81, "asymmetry": 0.02}, "Y2": {"Vzz_1e21_V_per_m2": -2.42, "asymmetry": 0.02}, "Zn1": {"Vzz_1e21_V_per_m2": 7.68, "asymmetry": 0.05, "isotope": "67Zn", "quadrupole_coupling_size_MHz": 22.7, "highest_NQR_line_MHz": 6.8}, "Zn2": {"Vzz_1e21_V_per_m2": 6.0, "asymmetry": 0.23, "isotope": "67Zn", "quadrupole_coupling_size_MHz": 17.7, "highest_NQR_line_MHz": 5.25}, "Zn3": {"Vzz_1e21_V_per_m2": 7.09, "asymmetry": 0.22, "isotope": "67Zn", "quadrupole_coupling_size_MHz": 20.9, "highest_NQR_line_MHz": 6.22}, "Ga": {"Vzz_1e21_V_per_m2": 7.28, "asymmetry": 0.07, "Vzz_axis": "along a", "isotope": "69Ga", "quadrupole_coupling_size_MHz": 30.1, "highest_NQR_line_MHz": 15.1}}}, "ground_state": {"method": "r²SCAN", "program": "dft", "energy_above_hull_meV_per_atom": 21, "magnetic_order": "none"}, "notes_on_the_results": {"notes": ["By Löwdin's projections, Ga's p orbital along the axis of Vzz holds 0.86 electrons, and the two across it 1.09 each on average. These counts move charge from anions to cations, so they compare only between sites with like neighbours, and to about 0.03 electron. In our tests such counts followed large changes of a gradient, but not always those of about 10%.", "At Y1, Y2, Zn1, Zn2 and Zn3, a coarser mesh of k-points may change the gradient by up to a quarter, or by 0.04 × 10²¹ V/m² where it is small."]}, "run_times": {"this_property": ["r²SCAN single point with electric field gradients (6 atoms, 3,264 k-points): 36 s on 16 vCPUs (AMD EPYC).", "r²SCAN single point with electric field gradients (6 atoms, 1,560 k-points): 50 s on 4 vCPUs (AMD EPYC).", "r²SCAN single point (6 atoms, 770 k-points): 39 s on 4 vCPUs (AMD EPYC).", "Together these used 16 vCPU-minutes."]}}